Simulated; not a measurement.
{"formula": "SrMnC", "space_group": "P4/nmm", "property": "magnetocrystalline anisotropy and orbital moments", "method": {"name": "r²SCAN with spin–orbit coupling, in the projected form, by second variation, summed by tetrahedra", "program": "dft", "known_error": "On 20 ferromagnetic metals in our tests, given their measured structures and orders, it had the measured easy direction for 16 and the anisotropy constant within a factor of two for 10, but another order can reverse its sign. r²SCAN has no unique form for spins that can tilt. On 60 random magnets with small cells, in the DFT code but with smearing, older PAW data and coarser k-meshes, the spin–orbit part in its multicollinear form, which we trust less, differed from the projected form's by a median of 21%, and had the other sign for 6. In the projected form, second variation came within 10% of self-consistent runs for 56 of the 58 of those that had both."}, "notes": ["The anisotropy is for 0 K, and includes the dipolar energy. We haven't tested the orbital moments against measurements.", "The remaining notes are on the crystal's structure and ground state.", "r²SCAN+rVV10 can give a metal moments that are too large, or that the real one lacks, and can choose the wrong order."], "structure": {"origin_choice": 2, "cell": {"a": 3.482, "c": 9.015}, "sites": [["Sr", "2c", 0.25, 0.25, 0.2975], ["Mn", "2a", 0.75, 0.25, 0], ["C", "2c", 0.25, 0.25, 0.8884]], "relaxed_in": "r²SCAN+rVV10", "starting_structure": "a calculated one from the Alexandria database"}, "values": {"anisotropy_constant_MJ_per_m3": 1.37, "anisotropy_energy_meV_per_magnetic_atom": 0.47, "easy_axis": "c", "direction_is_clear_of_the_k_point_error": true, "orbital_moments_μB": {"spins along c": {"Mn": 0.021}, "spins along a": {"Mn": 0.012}}}, "ground_state": {"method": "r²SCAN+rVV10", "program": "dft", "energy_above_hull_meV_per_atom": 47, "magnetic_order": "antiferromagnetic"}, "notes_on_the_results": {"notes": ["In the calculated order, spins are parallel out to 8.88 Å, and opposed in all of the Mn–Mn pairs at 9.01 Å and in all at 9.35 Å. The real crystal's pattern can be another.", "Spin–orbit coupling is added to the collinear state by second variation. In r²SCAN the spin moments within atomic spheres are Mn ±1.95, C ±0.16 μB.", "The easy axis is c. Spins at right angles to it, along a, cost 0.47 meV per magnetic atom more, so K = 1.37 MJ/m³, to within about 0.01 from the k-points and how they are summed.", "In meV per magnetic atom, the energy along a less that along c is made of +0.56 from spin–orbit coupling in second variation with smearing, +0.00 from removing the smearing and −0.10 from the dipolar fields between the atoms (without a sample's shape). Half the change in each element's spin–orbit energy is Sr +0.04, Mn +0.52, C +0.00. That splits what two elements cause together equally between them, and would add up to the first part if second order were exact.", "Orbital moments are means over a site's atoms, projected on orthogonalised (Löwdin) atomic orbitals, in second variation, and positive where parallel to the atom's spin.", "The dipolar part is summed over the spin density of the run without spin–orbit coupling. It leaves out each atom's field on itself, taking an atom to be all the points that lie nearest to it. With touching spheres as the atoms, it would be −0.09 meV per magnetic atom, in place of −0.10.", "In its projected form, r²SCAN sees the spin density only along the direction that is being tested, so a tilt of the spins away from that direction has no exchange field.", "The finest k-mesh has 1,296 points. The directions' energies are summed on it by tetrahedra, which have no smearing but converge more slowly with the k-mesh. The density, the spin and orbital moments and the elements' shares have a Gaussian smearing of 0.1 eV. The PAW data and the cutoff, of 528 eV, are the defaults of the DFT code."]}, "run_times": {"this_property": ["r²SCAN single point (12 atoms, 162 k-points, spin-polarised): 18 s on 4 vCPUs (Intel Xeon).", "NumPy and SciPy, dipolar sum over the spin density: 4 s on 4 vCPUs (Intel Xeon).", "r²SCAN single point with force-theorem magnetic anisotropy, continued from the converged state, 2 runs (12 atoms, 162 k-points, spin-polarised): 43 s and 2.4 min (1,296-point k-mesh for the non-self-consistent bands) on 4 vCPUs (Intel Xeon).", "Together these used 14 vCPU-minutes."]}}